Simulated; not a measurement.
{"formula": "TmPO4", "space_group": "I4_1/amd", "property": "the optical frequencies, with the atoms that move in each", "method": {"name": "lattice dynamics at Γ, starting from the crystal as relaxed in LAK", "program": "VASP 6.6.1", "run_in": "LAK", "as_run": ["VASP calculated the vibrations at Γ from displacements in LAK, for the relaxed crystal."], "in_general": "The harmonic frequencies at the zone centre of the primitive cell are calculated in the ground state's own method and magnetic order, for a metal or an insulator. They leave out the longitudinal shift, anharmonicity and the rest of the zone, so they can't show that a crystal is stable. Against 15 or more crystals' measurements, r²SCAN's and HSE06's highest frequency was typically 2 or 3% off, more if soft. Our DFT code gives the force constants, or VASP the forces on displaced atoms, from which our own scripts take them. The scripts impose the crystal's symmetry and the acoustic sum rule, and find the modes.", "caveats": ["Our PAW files hold the 4f electrons of Tm in the core, as those of a trivalent ion, so its 4f moments and levels are left out unless a method treats that shell by name."]}, "notes": ["VASP calculated the vibrations at Γ from displacements in LAK, for the relaxed crystal."], "values": {"lowest_optical_vibration_at_Γ_in_cm⁻¹": 122, "highest_vibration_at_Γ_without_the_longitudinal_shift_in_cm⁻¹": 1063}, "structure": {"origin_choice": 2, "cell": {"a": 6.829, "c": 5.981}, "sites": [["Tm", "4a", 0, 0.75, 0.125], ["P", "4b", 0, 0.25, 0.375], ["O", "16h", 0, 0.0743, 0.2139]], "relaxed_in": "LAK", "starting_structure": "a measured one from the Crystallography Open Database"}, "notes_on_the_results": {"notes": ["Optical vibrations at Γ in cm⁻¹, each with the element that has the largest share of its kinetic energy: 122 (100% O), 133 (×2, 82% Tm), 139 (95% Tm), 186 (×2, 79% O), 196 (×2, 48% O), 241 (100% O), 259 (55% O), 298 (×2, 72% O), 313 (67% O), 331 (100% O), 340 (×2, 97% O), 422 (100% O), 487 (100% O), 518 (×2, 72% O), 563 (100% O), 580 (×2, 79% O), 638 (65% O), 663 (70% O), 990 (100% O), 990 (×2, 59% O), 1007 (100% O), 1024 (×2, 59% O), 1062 (55% O), 1063 (61% O). In a polar crystal these are the transverse frequencies.", "Each element's frequency in cm⁻¹, if one of its atoms moved in every primitive cell, all in step, with the other atoms held, as a root mean square over sites and directions: Tm 150, P 738 and O 600. The root mean square of all the frequencies at Γ, with the three acoustic ones as zero, is 579 cm⁻¹."]}, "run_times": {"this_calculation": ["VASP, LAK forces in one displaced cell for Γ phonons, 8 runs (12 atoms, 4×4×4 k-mesh): 41 to 75 s each on 16 vCPUs, summing to 8.4 min."]}}